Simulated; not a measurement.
{"formula": "AlNbO4", "space_group": "C2/m", "property": "electronic permittivity and Born charges", "method": {"name": "HSE06 perturbation theory, with the ions held, on the structure from r²SCAN", "program": "dft", "known_error": "In our tests of HSE06 on 19 crystals without moments, the electronic permittivity was typically 2% from the measured one, and at worst 35% too low."}, "notes": ["The indices and the reflectance, at normal incidence, hold well below the gap and above the vibrations, and the polarisability is by Clausius and Mossotti's relation. A single permittivity is a mean over directions, and the single index and the reflectance follow from the mean electronic permittivity. The principal indices are listed lowest first, and the birefringence is their spread.", "Tensors have x along a and y in the plane of a and b, and a Born tensor is that of the atom at its site's listed position, with a row for each direction of the field. An element's sites are numbered in the structure's order.", "The structure's stability wasn't tested in HSE06.", "The remaining notes are on the crystal's structure and ground state.", "In a wide-gap oxide of Ti, V, Nb, Ta, Mo or W, the gap in r²SCAN is typically 0 to 15% below the measured edge of absorption, by our tests."], "structure": {"cell": {"a": 12.135, "b": 3.766, "c": 6.482, "beta": 107.76}, "sites": [["Al", "4i", 0.2021, 0, 0.3235], ["Nb", "4i", 0.1047, 0, 0.7369], ["O", "4i", 0.0572, 0, 0.3624], ["O", "4i", 0.1409, 0, 0.0265], ["O", "4i", 0.2631, 0, 0.6417], ["O", "4i", 0.3576, 0, 0.2965]], "relaxed_in": "r²SCAN", "starting_structure": "a calculated one from the Materials Project"}, "values": {"electronic_permittivity": 3.72, "refractive_index": 1.93, "principal_refractive_indices": [1.87, 1.953, 1.962], "birefringence": 0.092, "reflectance_below_the_gap": 0.101, "electronic_polarisability_Å3_per_formula_unit": 8.01, "electronic_permittivity_tensor": [[3.58, 0, 0.14], [0, 3.85, 0], [0.14, 0, 3.73]], "born_charges_e": [{"site": "Al", "mean": 3.49, "tensor": [[3.75, 0, -0.4], [0, 2.93, 0], [0.08, 0, 3.8]]}, {"site": "Nb", "mean": 5.59, "tensor": [[4.73, 0, 0.87], [0, 6.64, 0], [0.47, 0, 5.4]]}, {"site": "O1", "mean": -2.24, "tensor": [[-3.42, 0, -0.81], [0, -1.06, 0], [-0.69, 0, -2.23]]}, {"site": "O2", "mean": -2.02, "tensor": [[-1.01, 0, -0.18], [0, -1.09, 0], [0, 0, -3.96]]}, {"site": "O3", "mean": -2.26, "tensor": [[-2.48, 0, 0.45], [0, -2.33, 0], [0.17, 0, -1.96]]}, {"site": "O4", "mean": -2.57, "tensor": [[-1.58, 0, 0.08], [0, -5.09, 0], [-0.03, 0, -1.05]]}]}, "ground_state": {"method": "r²SCAN", "program": "dft", "energy_above_hull_meV_per_atom": 0, "magnetic_order": "none"}, "run_times": {"this_property": ["HSE06 single point (12 atoms, 16 k-points): 35 s on 16 vCPUs (AMD EPYC).", "HSE06 DFPT permittivity and Born charges with their ground state (12 atoms, 16 k-points): 1.7 min on 16 vCPUs (AMD EPYC).", "HSE06 DFPT permittivity and Born charges with their ground state (12 atoms, 72 k-points, 96-point k-mesh for the field's response in a reduced basis, 4×4×4 k-mesh for the exact exchange in that response): 34 min on 32 vCPUs (Intel Xeon).", "Together these used 19 vCPU-hours."]}}